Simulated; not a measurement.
{"formula": "ZnO", "space_group": "P6_3mc", "property": "point defect", "of": {"defect": "Cr on Zn's site"}, "method": {"name": "r²SCAN supercell at one k-point, searched from several starting structures in PBEsol, corrected for its size, and set against HSE06's band edges, with the energies of the states that are stable or nearly so from a larger supercell of 140 atoms", "program": "VASP 6.6.1, with our DFT code for the band edges and the permittivity, and pydefect 0.10.1 for the correction", "known_error": "Twenty-nine levels of Ti to Cu, nearly all in tetrahedral semiconductors, were 0.2 eV from measured ones on average, but both in gaps of over 3.5 eV were 0.8 too high; formation energies were 0.5 eV off for Schottky and Frenkel pairs, nearly all in halides, and a like calculation of neutral oxygen vacancies was 0.8 eV off; those tests had no larger supercell. This method failed a later check on 3d metals on a host atom's site, though it would have passed without the cases in Ge. It missed 8 of 35 measured levels, and we allowed at most a fifth. With each missed one put at a band edge, it was off by 19% of the gap on average, and a guess of mid-gap by 23%. That leaves out 10 more, which it hadn't been run for. Of the 19 in hosts other than Ge it missed 1, and was off by 10%, against that guess's 24%."}, "notes": ["Charges from +4 to 0 were calculated, in a supercell of 72 atoms whose images lie 9.7 Å apart. There, at one mean-value k-point, away from Γ, VASP relaxed 32 defect structures with PBEsol, and then, with r²SCAN, the best at each charge that the defect held. A relaxation stops, often at its first step in the second functional, once it is predicted to gain under 4 meV more in the first or 8 meV in the second, and that gain is counted. One that runs out of steps may have up to 50 meV left. The size correction (after Kumagai and Oba) uses a static permittivity of 8.8 to 9.7 by axis.", "The remaining notes are on the crystal's structure and ground state.", "The gap of an oxide of Zn, Cd, In or tetravalent Sn in r²SCAN is often half the real one."], "caution": "Some of these results are doubtful; see the notes after them.", "values": {"host_band_gap_eV": 2.53, "stable_charges": [2, 1, 0], "further_charges_may_be_stable": true, "transition_levels": [{"charges": "+2/+1", "above_valence_band_eV": 1.78, "below_conduction_band_eV": 0.74}, {"charges": "+1/0", "above_valence_band_eV": null, "below_conduction_band_eV": null}], "formation_energy_with_fermi_level_at_valence_band_top_eV": {"+2": -2.51, "+1": -0.73, "0": null}, "formation_energy_with_fermi_level_in_mid_gap_eV": 0.02, "growth_for_these_energies": {"favours_the_defect": "most", "chemical_potentials_from_elements_at_0_K_eV": {"Cr": -1.43, "Zn": 0.0}, "in_equilibrium_with": ["elemental Zn", "solid ZnCr₂O₄ from the Materials Project"]}, "unpaired_electrons": {"+2": 2, "+1": 3}, "capture_of_a_carrier": {"charge_before": 1, "captures": "hole", "zero_phonon_line_eV": 1.78, "relaxation_energy_eV": 0.95, "mean_phonon_energy_meV": 64, "huang_rhys_factor": 14.8, "classical_barrier_to_nonradiative_capture_eV": 0.18, "emission_peak_if_radiative_eV": 0.84, "emission_width_at_300_K_eV": 0.63}}, "structure": {"cell": {"a": 3.235, "c": 5.212}, "sites": [["Zn", "2b", "1/3", "2/3", 0], ["O", "2b", "1/3", "2/3", 0.3795]], "relaxed_in": "r²SCAN", "starting_structure": "a measured one from the Crystallography Open Database"}, "ground_state": {"method": "r²SCAN", "program": "our DFT code", "energy_above_hull_meV_per_atom": 0, "magnetic_order": "none"}, "notes_on_the_results": {"notes": ["Aligned by the mean electrostatic potential, HSE06's valence-band top lies 0.92 eV below r²SCAN's, and its conduction-band bottom 0.38 eV above r²SCAN's, whose gap is 1.23 eV with the supercell's settings. Unless it is said below, a deep level stays put while those edges move, so its depth changes by that edge's shift.", "With r²SCAN, VASP also relaxed the states that are stable or nearly so in a larger supercell, of 140 atoms whose images lie 12.4 Å apart, and corrected them likewise. That changed their energies by −0.06 eV at +2 and +0.01 eV at +1. The results include those changes, while the structures, the relaxation that follows a capture and the energy of any state that wasn't run there are the first cell's. Counting from the valence-band top, the first cell alone gave (+2/+1) at 1.71 eV; (+1/0) not settled.", "Not every state passed its checks in the larger supercell: at a charge of +3, a carrier that was held in the first cell didn't stay localised there. So that cell gives no settled energy at a charge of +3. Any figure for that charge is only rough, and takes its change from the nearest states that passed, as −0.06 eV at +3.", "The level (+1/0) isn't given: a further electron may well be held like the one before it, but this method can't show how deeply. It isn't known whether the defect can turn negative.", "At a charge of +2, with two unpaired electrons and 96% of the atoms' spin on one Cr, it has 4 O at 1.80 Å, where Zn had 4 O at 1.97 Å. At a charge of +1, with three unpaired electrons and 95% of the atoms' spin on one Cr, it has 4 O at 1.89 to 1.93 Å, where Zn had 4 O at 1.97 Å.", "At a charge of +1 the defect can capture a hole from the valence-band top, which frees 1.78 eV. The atoms then move, by 1.8 amu^½ Å in mass-weighted distance, and give 0.95 eV to phonons, so the emission peaks at 0.84 eV. Of that relaxation, 0.24 eV is the correction for the cell's size, mostly for the ions' polarisation beyond it. The motion and its forces are only those within the cell. By the forces that set off that motion, the phonons' mean energy is 64 meV, and so the Huang–Rhys factor is 15. That makes the band 0.58 eV wide at half its height in the cold, and 0.63 eV at 300 K. The two states' parabolas cross 0.18 eV up, which is the classical barrier to capture without light. Any error in HSE06's gap passes into these energies. Stiff modes rule the phonons' mean energy, so the Huang–Rhys factor is a lower bound. This isn't the light of a transition within Cr's own d or f shells, which wasn't calculated. In our tests in GaN, this method's emission peaks were 0.15 to 0.9 eV too low.", "At a charge of +4, +2 and 0 at least one starting structure didn't settle, or rearranged the whole cell, and is left out. Where Cr has a partly filled d or f shell, its levels are less sure, since r²SCAN misplaces such a shell. At a charge of +4 a state with two unpaired electrons lay lowest in PBEsol, but had some of its charge in a band. So the one that was kept, with no unpaired electrons, may be an excited state, and that charge more stable than it seems. At a charge of +3 a state with three unpaired electrons lay lowest in PBEsol, but had some of its charge in a band. So the one that was kept, with one unpaired electron, may be an excited state, and that charge more stable than it seems.", "This method gives each carrier all of its band edge's move from r²SCAN to HSE06, or none of it, though a carrier may really take a part. Carriers that several atoms near the defect share, or that spread widely only in the larger supercell, are given none, which may leave the calculated state too low at a charge of +4 and +3. So the energy at a charge of +4 or +3 turns on that, and isn't settled.", "These further numbers aren't settled. A state at a charge of 0 isn't counted, since some of the charge is in a band. If it is counted, then by r²SCAN's own states, at +4, +3, +2, +1 and 0, (+1/0) lies 0.63 eV inside the conduction band. A carrier in a wide orbital is counted from its band edge there, and moves with it from r²SCAN to HSE06. The energy of so spread an electron depends on the cell. At its one k-point, the perfect crystal's lowest empty level lies 0.90 eV above the conduction-band bottom.", "These numbers aren't settled, and are only for information. With the Fermi level at the valence-band top, the formation energy came out at −1.63 eV at a charge of +4, −2.34 eV at +3 and 1.77 eV or less at 0. A bound isn't a run's energy, but that of the next charge with a weakly bound carrier added.", "O₂ is taken as no richer than at 1000 K and 1 bar, and all else is at 0 K. With the Fermi level less than 1.26 eV above the valence-band top its energy is below zero, so it would form until it had pushed the Fermi level back.", "Only the nearest neighbours are listed, so longer bonds may be left out. HSE06 often makes so wide a gap too narrow, by a few tenths of an eV or, in the widest, by over 2 eV, so levels may lie further from one edge or both than is given, and one just inside the true gap may be missed. The edges' error also passes into the formation energies of charged states, and of those with a shallow or localised carrier.", "The functionals r²SCAN and HSE06 agree that this defect can turn positive (a donor level), and that it is stable at a charge of +2, +1 and 0. A level counts here however deep it is, and needn't dope the crystal. Further charges may be stable in each. The one level that can be compared is (+2/+1): r²SCAN and HSE06 put it 70% and 58% of the way up their gaps, and differ by 12% of the gap. Levels that aren't settled in r²SCAN or HSE06 are left out of this comparison, and the functionals may differ more on those. These results aren't independent: the hybrid starts from r²SCAN's structures and spins and tries no other charge, and r²SCAN takes HSE06's band edges. The defect wasn't calculated in DD-RSH-CAM."]}, "run_times": {"this_property": ["Our DFT code, r²SCAN single point (4 atoms, 245 k-points): 4 s on 4 vCPUs (Intel Xeon Platinum 8488C).", "Our DFT code, HSE06 single point with band energies (4 atoms, 405 k-points, bands at 1 k-point): 16 s on 16 vCPUs (AMD EPYC).", "Our DFT code, r²SCAN single point with band energies (4 atoms, 486 k-points, bands at 4 k-points): 6 s on 4 vCPUs (Intel Xeon Platinum 8488C).", "Our DFT code, r²SCAN DFPT Γ-point phonons, permittivity and Born charges with their ground state (4 atoms, 600 k-points, further k-points of its own for the field's response): 44 s on 4 vCPUs (Intel Xeon).", "pydefect, finite-size charge corrections, 28 runs: 2 to 3 s each on 4 vCPUs (AMD EPYC), summing to 60 s.", "Its runs, timed or not, include those on the perfect crystal, and any on an element, but not those behind its hull of competing phases."]}}